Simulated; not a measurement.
{"formula": "BaSr7Ti8O24", "space_group": "Pm-3m", "property": "infrared spectrum", "method": {"name": "r²SCAN, from the harmonic vibrations at Γ and the Born charges", "program": "dft", "known_error": "In our tests of r²SCAN on 200 measured infrared and Raman lines of 41 crystals, half of the frequencies were within 1.6% and nine in ten within 7%, soft ones worst, but no intensity was compared with a measurement."}, "notes": ["Only a few kinds of bond are examined in naming a mode's motion, so it may also stretch others.", "The lines are at their harmonic, transverse frequencies, and a negative one is imaginary. Stability away from Γ wasn't calculated. Intensities are areas, averaged over directions and for a mole of the formula as it's written. A relative one has the largest as 100, and is null where symmetry forbids the line. Only the main shares of the kinetic energy are given.", "The remaining notes are on the crystal's structure and ground state.", "The gap in r²SCAN is typically 20 to 30% too narrow, by our tests."], "caution": "Some of these results are doubtful; see the notes after them.", "values": {"infrared_active_lines": 13, "strongest_line_cm-1": null, "as_calculated_for_the_unstable_structure": {"strongest_line_cm-1": null, "its_intensity_km_per_mol": null, "total_intensity_km_per_mol": 85678, "highest_polar_longitudinal_frequency_cm-1": 769, "lines": [{"frequency_cm-1": -108, "symmetry": "T1u", "relative_intensity": 100, "raman_active": false, "kinetic_energy": "O 64%, Ti 33%", "motion": "stretches Ti–O"}, {"frequency_cm-1": 37, "symmetry": "T2u", "relative_intensity": null, "raman_active": false, "kinetic_energy": "O 99%"}, {"frequency_cm-1": 47, "symmetry": "T1g", "relative_intensity": null, "raman_active": false, "kinetic_energy": "Ti 87%", "motion": "stretches Ti–O"}, {"frequency_cm-1": 56, "symmetry": "A2g", "relative_intensity": null, "raman_active": false, "kinetic_energy": "O 100%"}, {"frequency_cm-1": 70, "symmetry": "T2g", "relative_intensity": null, "raman_active": true, "kinetic_energy": "Ti 87%", "motion": "stretches Ti–O"}, {"frequency_cm-1": 71, "symmetry": "Eu", "relative_intensity": null, "raman_active": false, "kinetic_energy": "Ti 99%", "motion": "stretches Ti–O"}, {"frequency_cm-1": 97, "symmetry": "A2u", "relative_intensity": null, "raman_active": false, "kinetic_energy": "Ti 99%", "motion": "stretches Ti–O"}, {"frequency_cm-1": 101, "symmetry": "Eg", "relative_intensity": null, "raman_active": true, "kinetic_energy": "O 100%"}, {"frequency_cm-1": 105, "symmetry": "T2u", "relative_intensity": null, "raman_active": false, "kinetic_energy": "Sr 99%"}, {"frequency_cm-1": 107, "symmetry": "T1u", "relative_intensity": 0, "raman_active": false, "kinetic_energy": "Sr 96%"}, {"frequency_cm-1": 110, "symmetry": "T1u", "relative_intensity": 0, "raman_active": false, "kinetic_energy": "Sr 89%"}, {"frequency_cm-1": 115, "symmetry": "T2u", "relative_intensity": null, "raman_active": false, "kinetic_energy": "Sr 95%"}, {"frequency_cm-1": 117, "symmetry": "T1u", "relative_intensity": 0, "raman_active": false, "kinetic_energy": "Sr 60%, Ba 35%"}, {"frequency_cm-1": 136, "symmetry": "T1u", "relative_intensity": 0, "raman_active": false, "kinetic_energy": "Sr 86%"}, {"frequency_cm-1": 161, "symmetry": "T1u", "relative_intensity": 0, "raman_active": false, "kinetic_energy": "Ti 39%, Sr 33%, Ba 16%"}, {"frequency_cm-1": 167, "symmetry": "T1u", "relative_intensity": 0, "raman_active": false, "kinetic_energy": "Sr 88%"}, {"frequency_cm-1": 170, "symmetry": "T1g", "relative_intensity": null, "raman_active": false, "kinetic_energy": "O 88%"}, {"frequency_cm-1": 185, "symmetry": "T2g", "relative_intensity": null, "raman_active": true, "kinetic_energy": "O 88%"}, {"frequency_cm-1": 255, "symmetry": "T2u", "relative_intensity": null, "raman_active": false, "kinetic_energy": "O 98%"}, {"frequency_cm-1": 267, "symmetry": "T1u", "relative_intensity": 0, "raman_active": false, "kinetic_energy": "O 79%, Ti 19%"}, {"frequency_cm-1": 274, "symmetry": "Eg", "relative_intensity": null, "raman_active": true, "kinetic_energy": "O 62%, Ti 38%"}, {"frequency_cm-1": 277, "symmetry": "T2u", "relative_intensity": null, "raman_active": false, "kinetic_energy": "O 79%, Ti 20%"}, {"frequency_cm-1": 282, "symmetry": "A1g", "relative_intensity": null, "raman_active": true, "kinetic_energy": "O 56%, Ti 44%"}, {"frequency_cm-1": 293, "symmetry": "A2g", "relative_intensity": null, "raman_active": false, "kinetic_energy": "O 100%"}, {"frequency_cm-1": 302, "symmetry": "Eg", "relative_intensity": null, "raman_active": true, "kinetic_energy": "O 94%"}, {"frequency_cm-1": 327, "symmetry": "T1u", "relative_intensity": 0, "raman_active": false, "kinetic_energy": "O 100%"}, {"frequency_cm-1": 330, "symmetry": "T1g", "relative_intensity": null, "raman_active": false, "kinetic_energy": "O 100%"}, {"frequency_cm-1": 331, "symmetry": "T2u", "relative_intensity": null, "raman_active": false, "kinetic_energy": "O 99%"}, {"frequency_cm-1": 343, "symmetry": "T2g", "relative_intensity": null, "raman_active": true, "kinetic_energy": "O 100%"}, {"frequency_cm-1": 427, "symmetry": "A2u", "relative_intensity": null, "raman_active": false, "kinetic_energy": "O 99%", "motion": "stretches Ti–O"}, {"frequency_cm-1": 430, "symmetry": "T2g", "relative_intensity": null, "raman_active": true, "kinetic_energy": "Ti 100%", "motion": "stretches Ti–O"}, {"frequency_cm-1": 437, "symmetry": "Eu", "relative_intensity": null, "raman_active": false, "kinetic_energy": "O 99%", "motion": "stretches Ti–O"}, {"frequency_cm-1": 442, "symmetry": "T1u", "relative_intensity": 0, "raman_active": false, "kinetic_energy": "O 99%"}, {"frequency_cm-1": 465, "symmetry": "Eu", "relative_intensity": null, "raman_active": false, "kinetic_energy": "O 100%", "motion": "stretches Ti–O"}, {"frequency_cm-1": 471, "symmetry": "Eg", "relative_intensity": null, "raman_active": true, "kinetic_energy": "O 100%"}, {"frequency_cm-1": 474, "symmetry": "T1u", "relative_intensity": 0, "raman_active": false, "kinetic_energy": "Ti 74%, O 22%"}, {"frequency_cm-1": 476, "symmetry": "A1g", "relative_intensity": null, "raman_active": true, "kinetic_energy": "O 100%"}, {"frequency_cm-1": 480, "symmetry": "T2u", "relative_intensity": null, "raman_active": false, "kinetic_energy": "Ti 72%, O 24%"}, {"frequency_cm-1": 481, "symmetry": "T1g", "relative_intensity": null, "raman_active": false, "kinetic_energy": "O 100%", "motion": "stretches Ti–O"}, {"frequency_cm-1": 488, "symmetry": "T2g", "relative_intensity": null, "raman_active": true, "kinetic_energy": "O 99%", "motion": "stretches Ti–O"}, {"frequency_cm-1": 502, "symmetry": "T1g", "relative_intensity": null, "raman_active": false, "kinetic_energy": "O 100%", "motion": "stretches Ti–O"}, {"frequency_cm-1": 525, "symmetry": "T1u", "relative_intensity": 13, "raman_active": false, "kinetic_energy": "O 99%", "motion": "stretches Ti–O"}, {"frequency_cm-1": 545, "symmetry": "Eg", "relative_intensity": null, "raman_active": true, "kinetic_energy": "Ti 56%, O 44%"}, {"frequency_cm-1": 546, "symmetry": "A1g", "relative_intensity": null, "raman_active": true, "kinetic_energy": "Ti 55%, O 45%"}, {"frequency_cm-1": 743, "symmetry": "T1u", "relative_intensity": 0, "raman_active": false, "kinetic_energy": "O 99%", "motion": "stretches Ti–O"}, {"frequency_cm-1": 795, "symmetry": "T2g", "relative_intensity": null, "raman_active": true, "kinetic_energy": "O 100%", "motion": "stretches Ti–O"}, {"frequency_cm-1": 830, "symmetry": "A2u", "relative_intensity": null, "raman_active": false, "kinetic_energy": "O 100%", "motion": "stretches Ti–O"}]}}, "structure": {"cell": {"a": 7.836}, "sites": [["Ba", "1a", 0, 0, 0], ["Sr", "1b", 0.5, 0.5, 0.5], ["Sr", "3c", 0, 0.5, 0.5], ["Sr", "3d", 0.5, 0, 0], ["Ti", "8g", 0.2513, 0.2513, 0.2513], ["O", "12i", 0, 0.2532, 0.2532], ["O", "12j", 0.5, 0.2513, 0.2513]], "relaxed_in": "r²SCAN", "starting_structure": "a calculated one from the Materials Project"}, "ground_state": {"method": "r²SCAN", "program": "dft", "energy_above_hull_meV_per_atom": 3, "magnetic_order": "none"}, "notes_on_the_results": {"notes": ["By symmetry, the optical modes are 3A1g + 5Eg + 6T2g, seen in Raman spectra alone; 13T1u, seen in infrared spectra alone; and 2A2g + 3A2u + 3Eu + 5T1g + 7T2u, seen in neither.", "The mode at 108i cm⁻¹ would give the strongest line if its frequency were real. No line or strength counts as a value, since the structure is unstable.", "The Born charges, as means over directions and each element's atoms, are 2.72 for Ba, 2.52 for Sr, 7.15 for Ti and −3.23 for O. A line's dipole needn't follow from the mean Born charges, since their principal values run from −5.75 to −1.97 for O.", "An imaginary frequency means that in r²SCAN the crystal would distort along that vibration. Moving the atoms along the vibration at 108i cm⁻¹ would lower the space group to P4mm, R3m or Amm2, or further, depending on how its components are combined."]}, "run_times": {"this_property": ["r²SCAN DFPT Γ-point phonons, permittivity and Born charges with their ground state (40 atoms, 32 k-points, further k-points of its own for the field's response): 2.4 min on 16 vCPUs (AMD EPYC)."]}}